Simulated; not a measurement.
{"formula": "C8H11N4NaO8", "space_group": "P-1", "property": "orbital make-up of the electronic states", "method": {"name": "r²SCAN+rVV10, with Löwdin's projections of the states", "program": "our DFT code", "known_error": "In our tests on 61 crystals, our DFT code and VASP agreed within 0.05 eV on a centre and 1 point on a share nine times in ten, but another choice of orbitals often changes a share by 10 to 60% of itself, and typically moves a centre by 0.1 eV, or by 0.3 for an early metal's d and 0.7 for a metal's p."}, "notes": ["Our DFT code projects the states on free atoms' orbitals, made orthogonal by Löwdin's method, and our own script averages over energy, so counts and shares are approximate.", "A shell's centre is the mean energy of the middle 80% of its filled states, over all its element's atoms, and its marks are the means around their 10% and 90% points. Its count includes its share of the bonds, so a formally empty shell has one too.", "Energies are from the valence-band top, and states are counted down to −12 eV. A shell may have gaps between its marks, so its centre is a mean and needn't be a level. Weight in a distant band can pull a mark far out, and the centre too.", "The shares of the highest filled and the lowest empty state are means over any states that are degenerate with them. Those within 0.3 eV can differ, since a flatter band nearby can outweigh that state.", "The rest of the states lies in shells that aren't named, such as most elements' outer s, or in no orbital, as between the atoms. Most metals' empty p shells aren't projected on, so their neighbours' counts and shares take in part of that weight.", "The remaining notes are on the crystal's structure and ground state.", "The gap in r²SCAN+rVV10 is typically 20 to 30% too narrow, by our tests."], "caution": "Some of these results are doubtful; see the notes after them.", "values": {"filled_shells": {"C 2p": {"electrons_per_atom": 2.1, "centre_eV": -6.4, "lower_mark_eV": -10.3, "upper_mark_eV": -2.3}, "O 2p": {"electrons_per_atom": 4.8, "centre_eV": -3.83, "lower_mark_eV": -7.5, "upper_mark_eV": -1.4}, "N 2p": {"electrons_per_atom": 3.7, "centre_eV": -6.3, "lower_mark_eV": -11.4, "upper_mark_eV": -1.7}, "H 1s": {"electrons_per_atom": 0.5, "centre_eV": -7.19, "lower_mark_eV": -10.2, "upper_mark_eV": -4.5}}, "shares_within_0.3_eV_of_the_valence_band_top_percent": {"C 2p": 56, "O 2p": 34, "N 2p": 9, "the rest": 2}, "shares_within_0.3_eV_of_the_conduction_band_bottom_percent": {"C 2p": 56, "O 2p": 32, "H 1s": 8, "the rest": 3}, "shares_of_the_highest_filled_state_percent": {"C 2p": 56, "O 2p": 34, "N 2p": 8, "the rest": 1}, "shares_of_the_lowest_empty_state_percent": {"C 2p": 57, "O 2p": 31, "H 1s": 8, "the rest": 4}}, "structure": {"cell": {"a": 6.199, "b": 9.848, "c": 10.273, "alpha": 69.93, "beta": 80.61, "gamma": 80.77}, "sites": [["Na", "2i", 0.1722, 0.3441, 0.0928], ["C", "2i", 0.1961, 0.1296, 0.8928], ["C", "2i", 0.2325, 0.697, 0.4566], ["C", "2i", 0.2343, 0.5458, 0.5192], ["C", "2i", 0.2728, 0.7575, 0.3116], ["C", "2i", 0.2857, 0.0984, 0.665], ["C", "2i", 0.3107, 0.516, 0.2898], ["C", "2i", 0.3252, 0.9379, 0.7338], ["C", "2i", 0.3541, 0.8897, 0.8845], ["O", "2i", 0.1242, 0.1375, 0.3027], ["O", "2i", 0.1195, 0.2083, 0.9622], ["O", "2i", 0.1953, 0.5513, 0.8815], ["O", "2i", 0.2028, 0.4773, 0.6484], ["O", "2i", 0.2782, 0.8919, 0.2422], ["O", "2i", 0.3066, 0.1544, 0.5374], ["O", "2i", 0.3441, 0.4362, 0.2169], ["O", "2i", 0.441, 0.7683, 0.9461], ["N", "2i", 0.2169, 0.1815, 0.7493], ["N", "2i", 0.2696, 0.9854, 0.9546], ["N", "2i", 0.2741, 0.4628, 0.4311], ["N", "2i", 0.3101, 0.6629, 0.2347], ["H", "2i", 0.1723, 0.1412, 0.3864], ["H", "2i", 0.1842, 0.0413, 0.2954], ["H", "2i", 0.2019, 0.5289, 0.7947], ["H", "2i", 0.1948, 0.2953, 0.7054], ["H", "2i", 0.1776, 0.8921, 0.7259], ["H", "2i", 0.2022, 0.7661, 0.5212], ["H", "2i", 0.2723, 0.9509, 0.0626], ["H", "2i", 0.2792, 0.3518, 0.4731], ["H", "2i", 0.335, 0.5873, 0.8739], ["H", "2i", 0.3505, 0.7031, 0.1287], ["H", "2i", 0.4625, 0.8908, 0.6761]], "relaxed_in": "r²SCAN+rVV10", "starting_structure": "a measured one from the Crystallography Open Database"}, "ground_state": {"method": "r²SCAN+rVV10", "program": "our DFT code", "energy_above_hull_meV_per_atom": 78, "magnetic_order": "none"}, "notes_on_the_results": {"notes": ["What a shell has below the lowest energy that is counted, as in the 2s bands of N, O and F, is left out, so its count can be short. That limit may run through a band here, so the marks and centres of C 2p, N 2p and H 1s may depend on it.", "The remaining notes are on the crystal's structure and ground state.", "Its volume ends 5% smaller than in the measured structure from which it began. The calculation leaves out thermal and zero-point expansion."]}, "run_times": {"this_property": ["Our DFT code, r²SCAN+rVV10 single point with density of states (64 atoms, 36 k-points, 324-point k-mesh for the density of states): 2.3 min on 16 vCPUs (AMD EPYC)."]}}